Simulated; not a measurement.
{"material": "monolayer InSe on NiAl(110)", "family": "contacts to monolayer semiconductors", "design": {"channel": "InSe", "contact": "NiAl", "face": null}, "system": "monolayer InSe on NiAl(110)", "channel": "InSe", "contact": "NiAl", "contact_structure": "B2", "contact_face": "(110)", "method": "One unstrained sheet on a slab of the contact, relaxed in r²SCAN+rVV10 by our DFT code, with 0.1 eV of Gaussian smearing, from a structure that the learned potential PET-MAD had chosen and relaxed. The free sheet's HSE06 band edges, with spin–orbit shifts from r²SCAN in VASP, are placed by the electrostatic potential at the sheet's innermost atoms. The values are the cells' weighted mean.", "check_against_measurements": {"summary": "Against published spectra of 18 monolayers on clean conductors (such as those of Bruix et al.), hole barriers were 0.20 eV off (root mean square, and 0.64 at worst), and the change from one channel to another 0.13 eV off, while three monolayer transistors' electron barriers (Xing et al. and Liu et al.) were 0.16 to 0.63 eV under the calculated ones. The change from one contact to another is much less sure: in those spectra it was 0.23 eV off, no better than predicting no change (0.20), and in devices, mostly of thicker flakes that were calculated as one sheet, it was 0.34 eV off against 0.42, a gain that rests on one laboratory's series, with only 5 of 14 large calculated changes measured at half their size or more. One more measured contact gave no result, as its relaxation didn't settle. A later comparison, with one spectrum each of MoSSe, WSSe, PtTe₂, phosphorene, arsenene and PbI₂ (such as that of Sakano et al.), was worse: their hole barriers were 0.38 eV off (0.73 for phosphorene), and a change of channel 0.41 eV, against 0.73 for predicting none. Beyond those, only the dichalcogenides of Mo and W, PtSe₂, InSe and GaSe were compared. The other properties, the metallic compounds and most of the other contacts weren't.", "properties": {"electron barrier": {"bar": "missed, with an error of 0.23 eV in a change of contact in spectra, against 0.20 for predicting no change, though it met the bar in devices and, over all the spectra, for a change of channel", "least_change_taken_as_resolved": "0.45 eV"}, "hole barrier": {"bar": "missed, with an error of 0.23 eV in a change of contact in spectra, against 0.20 for predicting no change, though it met the bar in devices and, over all the spectra, for a change of channel", "least_change_taken_as_resolved": "0.45 eV"}}, "failed": {"a barrier's change between two contacts, against spectra": "an error in a change of 0.23 eV, against a bar of 0.40 and 0.20 for predicting no change, though it beat that against devices"}}, "limits": "This is an ideal, clean and static contact to an undoped sheet, unlike a metal that is evaporated straight onto one. The free sheet's edges are moved rigidly, which leaves out the contact's screening of the gap and the mixing of their states. Barriers read from transistors can be far lower. Only pure Fe, Co and Ni have spin, and no charge density wave is looked for. The sheet can shift one thin slab's work function by up to about 0.3 eV.", "caution": "Some of these results are doubtful; see the notes after them.", "definitions": "The electron barrier is the sheet's conduction edge less the Fermi level, and the hole barrier the Fermi level less its valence edge. The spacing is between the two facing planes of atoms. The work of separation parts the two without letting either relax.", "free_sheet": {"structure": "GaSe type", "lattice_A": [4.007, 4.007], "ionisation_energy_eV": 6.473, "electron_affinity_eV": 4.061}, "values": {"electron_barrier_eV": 0.491, "hole_barrier_eV": 1.921, "work_function_of_slab_underside_eV": 4.865, "vacuum_level_change_on_adding_sheet_eV": -0.253, "rigid_work_of_separation_J_per_m2": 0.38, "spacing_between_outer_planes_A": 3.055}, "cells": [{"contact_thickness": "5 planes", "contact_strains": [-0.0082, -0.0283], "area_A2": 55.62, "weight": 0.5, "values": {"electron_barrier_eV": 0.402, "hole_barrier_eV": 2.01, "work_function_of_slab_underside_eV": 4.857, "vacuum_level_change_on_adding_sheet_eV": -0.303, "rigid_work_of_separation_J_per_m2": 0.454, "spacing_between_outer_planes_A": 2.759}, "largest_force_eV_per_A": 0.019, "structure_from_learned_potential": {"cell_A": [[4.007, 0.0, 0.0], [0.0, 13.881, 0.0], [0.0, 0.0, 30.522]], "symbols": ["In", "In", "Se", "Se", "In", "In", "Se", "Se", "In", "In", "Se", "Se", "In", "In", "Se", "Se", "Al", "Al", "Al", "Al", "Al", "Ni", "Ni", "Ni", "Ni", "Ni", "Al", "Al", "Al", "Al", "Al", "Ni", "Ni", "Ni", "Ni", "Ni", "Al", "Al", "Al", "Al", "Al", "Ni", "Ni", "Ni", "Ni", "Ni", "Al", "Al", "Al", "Al", "Al", "Ni", "Ni", "Ni", "Ni", "Ni", "Al", "Al", "Al", "Al", "Al", "Ni", "Ni", "Ni", "Ni", "Ni"], "positions_A": [[3.989, 7.462, 22.208], [4.003, 7.424, 19.385], [3.985, 9.764, 23.522], [4.0, 9.779, 18.155], [5.988, 10.939, 22.257], [6.002, 10.917, 19.463], [5.99, 13.277, 23.483], [6.008, 13.095, 17.883], [3.986, 14.359, 22.127], [4.003, 14.236, 19.294], [3.991, 16.708, 23.358], [4.011, 16.672, 18.181], [5.995, 17.924, 22.135], [6.014, 17.985, 19.332], [5.993, 20.185, 23.497], [6.007, 20.268, 17.899], [0.002, 0.027, 15.261], [0.001, 2.776, 15.469], [0.001, 5.524, 15.266], [0.002, 8.337, 15.305], [0.002, 11.097, 15.315], [2.005, 1.41, 15.178], [2.004, 4.143, 15.17], [2.005, 6.924, 15.398], [2.007, 9.714, 15.191], [2.005, 12.507, 15.386], [2.004, 0.0, 13.257], [2.004, 2.776, 13.257], [2.004, 5.552, 13.257], [2.004, 8.329, 13.257], [2.004, 11.105, 13.257], [0.0, 1.388, 13.205], [0.0, 4.164, 13.205], [0.0, 6.941, 13.205], [0.0, 9.717, 13.205], [0.0, 12.493, 13.205], [0.0, 0.0, 11.181], [0.0, 2.776, 11.181], [0.0, 5.552, 11.181], [0.0, 8.329, 11.181], [0.0, 11.105, 11.181], [2.004, 1.388, 11.187], [2.004, 4.164, 11.187], [2.004, 6.941, 11.187], [2.004, 9.717, 11.187], [2.004, 12.493, 11.187], [2.004, 0.0, 9.121], [2.004, 2.776, 9.121], [2.004, 5.552, 9.121], [2.004, 8.329, 9.121], [2.004, 11.105, 9.121], [0.0, 1.388, 9.164], [0.0, 4.164, 9.164], [0.0, 6.941, 9.164], [0.0, 9.717, 9.164], [0.0, 12.493, 9.164], [0.0, 0.0, 7.0], [0.0, 2.776, 7.0], [0.0, 5.552, 7.0], [0.0, 8.329, 7.0], [0.0, 11.105, 7.0], [2.004, 1.388, 7.162], [2.004, 4.164, 7.162], [2.004, 6.941, 7.162], [2.004, 9.717, 7.162], [2.004, 12.493, 7.162]]}, "structure_after_dft": {"cell_A": [[4.007, 0.0, 0.0], [0.0, 13.881, 0.0], [0.0, 0.0, 30.522]], "symbols": ["In", "In", "Se", "Se", "In", "In", "Se", "Se", "In", "In", "Se", "Se", "In", "In", "Se", "Se", "Al", "Al", "Al", "Al", "Al", "Ni", "Ni", "Ni", "Ni", "Ni", "Al", "Al", "Al", "Al", "Al", "Ni", "Ni", "Ni", "Ni", "Ni", "Al", "Al", "Al", "Al", "Al", "Ni", "Ni", "Ni", "Ni", "Ni", "Al", "Al", "Al", "Al", "Al", "Ni", "Ni", "Ni", "Ni", "Ni", "Al", "Al", "Al", "Al", "Al", "Ni", "Ni", "Ni", "Ni", "Ni"], "positions_A": [[3.997, 7.458, 22.229], [3.996, 7.434, 19.413], [3.997, 9.761, 23.532], [3.994, 9.777, 18.169], [6.001, 10.917, 22.259], [5.997, 10.93, 19.468], [6.002, 13.274, 23.443], [5.998, 13.095, 17.871], [3.998, 14.352, 22.095], [3.994, 14.229, 19.28], [3.998, 16.7, 23.316], [3.992, 16.675, 18.183], [6.002, 17.923, 22.112], [5.996, 17.994, 19.319], [6.001, 20.167, 23.496], [5.999, 20.296, 17.92], [-0.001, 0.036, 15.247], [-0.0, 2.779, 15.449], [-0.001, 5.518, 15.258], [-0.0, 8.333, 15.296], [-0.0, 11.097, 15.31], [2.003, 1.413, 15.159], [2.003, 4.142, 15.151], [2.003, 6.91, 15.372], [2.003, 9.714, 15.166], [2.003, 12.525, 15.364], [2.004, 0.0, 13.247], [2.004, 2.776, 13.247], [2.004, 5.552, 13.247], [2.004, 8.329, 13.247], [2.004, 11.105, 13.247], [0.0, 1.388, 13.203], [0.0, 4.164, 13.203], [0.0, 6.941, 13.203], [0.0, 9.717, 13.203], [0.0, 12.493, 13.203], [0.0, 0.0, 11.182], [0.0, 2.776, 11.182], [0.0, 5.552, 11.182], [0.0, 8.329, 11.182], [0.0, 11.105, 11.182], [2.004, 1.388, 11.188], [2.004, 4.164, 11.188], [2.004, 6.941, 11.188], [2.004, 9.717, 11.188], [2.004, 12.493, 11.188], [2.004, 0.0, 9.141], [2.004, 2.776, 9.141], [2.004, 5.552, 9.141], [2.004, 8.329, 9.141], [2.004, 11.105, 9.141], [0.0, 1.388, 9.153], [0.0, 4.164, 9.153], [0.0, 6.941, 9.153], [0.0, 9.717, 9.153], [0.0, 12.493, 9.153], [0.0, 0.0, 6.993], [0.0, 2.776, 6.993], [0.0, 5.552, 6.993], [0.0, 8.329, 6.993], [0.0, 11.105, 6.993], [2.004, 1.388, 7.203], [2.004, 4.164, 7.203], [2.004, 6.941, 7.203], [2.004, 9.717, 7.203], [2.004, 12.493, 7.203]]}}, {"contact_thickness": "6 planes", "contact_strains": [-0.0082, -0.0283], "area_A2": 55.62, "weight": 0.5, "values": {"electron_barrier_eV": 0.58, "hole_barrier_eV": 1.832, "work_function_of_slab_underside_eV": 4.873, "vacuum_level_change_on_adding_sheet_eV": -0.203, "rigid_work_of_separation_J_per_m2": 0.306, "spacing_between_outer_planes_A": 3.35}, "largest_force_eV_per_A": 0.04, "structure_from_learned_potential": {"cell_A": [[4.007, 0.0, 0.0], [0.0, 13.881, 0.0], [0.0, 0.0, 32.57]], "symbols": ["In", "In", "Se", "Se", "In", "In", "Se", "Se", "In", "In", "Se", "Se", "In", "In", "Se", "Se", "Al", "Al", "Al", "Al", "Al", "Ni", "Ni", "Ni", "Ni", "Ni", "Al", "Al", "Al", "Al", "Al", "Ni", "Ni", "Ni", "Ni", "Ni", "Al", "Al", "Al", "Al", "Al", "Ni", "Ni", "Ni", "Ni", "Ni", "Al", "Al", "Al", "Al", "Al", "Ni", "Ni", "Ni", "Ni", "Ni", "Al", "Al", "Al", "Al", "Al", "Ni", "Ni", "Ni", "Ni", "Ni", "Al", "Al", "Al", "Al", "Al", "Ni", "Ni", "Ni", "Ni", "Ni"], "positions_A": [[3.988, 7.463, 24.256], [4.003, 7.425, 21.433], [3.984, 9.765, 25.57], [3.998, 9.78, 20.204], [5.987, 10.94, 24.304], [6.0, 10.918, 21.511], [5.99, 13.278, 25.532], [6.007, 13.098, 19.933], [3.986, 14.361, 24.178], [4.003, 14.239, 21.344], [3.99, 16.71, 25.409], [4.011, 16.674, 20.23], [5.994, 17.924, 24.184], [6.014, 17.985, 21.382], [5.992, 20.185, 25.546], [6.007, 20.268, 19.948], [0.002, 0.028, 17.311], [0.002, 2.776, 17.52], [0.001, 5.524, 17.315], [0.003, 8.337, 17.355], [0.003, 11.097, 17.365], [2.006, 1.411, 17.227], [2.004, 4.143, 17.219], [2.006, 6.924, 17.447], [2.007, 9.714, 17.24], [2.006, 12.507, 17.434], [2.004, 0.0, 15.308], [2.004, 2.776, 15.308], [2.004, 5.552, 15.308], [2.004, 8.329, 15.308], [2.004, 11.105, 15.308], [0.0, 1.388, 15.254], [0.0, 4.164, 15.254], [0.0, 6.941, 15.254], [0.0, 9.717, 15.254], [0.0, 12.493, 15.254], [0.0, 0.0, 13.226], [0.0, 2.776, 13.226], [0.0, 5.552, 13.226], [0.0, 8.329, 13.226], [0.0, 11.105, 13.226], [2.004, 1.388, 13.246], [2.004, 4.164, 13.246], [2.004, 6.941, 13.246], [2.004, 9.717, 13.246], [2.004, 12.493, 13.246], [2.004, 0.0, 11.19], [2.004, 2.776, 11.19], [2.004, 5.552, 11.19], [2.004, 8.329, 11.19], [2.004, 11.105, 11.19], [0.0, 1.388, 11.171], [0.0, 4.164, 11.171], [0.0, 6.941, 11.171], [0.0, 9.717, 11.171], [0.0, 12.493, 11.171], [0.0, 0.0, 9.114], [0.0, 2.776, 9.114], [0.0, 5.552, 9.114], [0.0, 8.329, 9.114], [0.0, 11.105, 9.114], [2.004, 1.388, 9.166], [2.004, 4.164, 9.166], [2.004, 6.941, 9.166], [2.004, 9.717, 9.166], [2.004, 12.493, 9.166], [2.004, 0.0, 7.0], [2.004, 2.776, 7.0], [2.004, 5.552, 7.0], [2.004, 8.329, 7.0], [2.004, 11.105, 7.0], [0.0, 1.388, 7.157], [0.0, 4.164, 7.157], [0.0, 6.941, 7.157], [0.0, 9.717, 7.157], [0.0, 12.493, 7.157]]}, "structure_after_dft": {"cell_A": [[4.007, 0.0, 0.0], [0.0, 13.881, 0.0], [0.0, 0.0, 32.57]], "symbols": ["In", "In", "Se", "Se", "In", "In", "Se", "Se", "In", "In", "Se", "Se", "In", "In", "Se", "Se", "Al", "Al", "Al", "Al", "Al", "Ni", "Ni", "Ni", "Ni", "Ni", "Al", "Al", "Al", "Al", "Al", "Ni", "Ni", "Ni", "Ni", "Ni", "Al", "Al", "Al", "Al", "Al", "Ni", "Ni", "Ni", "Ni", "Ni", "Al", "Al", "Al", "Al", "Al", "Ni", "Ni", "Ni", "Ni", "Ni", "Al", "Al", "Al", "Al", "Al", "Ni", "Ni", "Ni", "Ni", "Ni", "Al", "Al", "Al", "Al", "Al", "Ni", "Ni", "Ni", "Ni", "Ni"], "positions_A": [[4.028, 7.407, 24.674], [4.024, 7.4, 21.887], [4.027, 9.716, 25.955], [4.023, 9.718, 20.6], [6.031, 10.867, 24.673], [6.027, 10.872, 21.887], [6.031, 13.197, 25.919], [6.027, 13.16, 20.556], [4.028, 14.345, 24.635], [4.023, 14.32, 21.847], [4.027, 16.666, 25.893], [4.021, 16.645, 20.556], [6.031, 17.818, 24.614], [6.025, 17.834, 21.819], [6.031, 20.112, 25.929], [6.028, 20.16, 20.558], [0.0, 0.008, 17.287], [0.001, 2.777, 17.394], [0.0, 5.543, 17.291], [0.0, 8.33, 17.309], [0.0, 11.103, 17.313], [2.004, 1.401, 17.104], [2.004, 4.152, 17.101], [2.004, 6.94, 17.135], [2.004, 9.717, 17.104], [2.004, 12.493, 17.133], [2.004, 0.0, 15.171], [2.004, 2.776, 15.171], [2.004, 5.552, 15.171], [2.004, 8.329, 15.171], [2.004, 11.105, 15.171], [0.0, 1.388, 15.161], [0.0, 4.164, 15.161], [0.0, 6.941, 15.161], [0.0, 9.717, 15.161], [0.0, 12.493, 15.161], [0.0, 0.0, 13.114], [0.0, 2.776, 13.114], [0.0, 5.552, 13.114], [0.0, 8.329, 13.114], [0.0, 11.105, 13.114], [2.004, 1.388, 13.133], [2.004, 4.164, 13.133], [2.004, 6.941, 13.133], [2.004, 9.717, 13.133], [2.004, 12.493, 13.133], [2.004, 0.0, 11.074], [2.004, 2.776, 11.074], [2.004, 5.552, 11.074], [2.004, 8.329, 11.074], [2.004, 11.105, 11.074], [0.0, 1.388, 11.058], [0.0, 4.164, 11.058], [0.0, 6.941, 11.058], [0.0, 9.717, 11.058], [0.0, 12.493, 11.058], [0.0, 0.0, 9.022], [0.0, 2.776, 9.022], [0.0, 5.552, 9.022], [0.0, 8.329, 9.022], [0.0, 11.105, 9.022], [2.004, 1.388, 9.024], [2.004, 4.164, 9.024], [2.004, 6.941, 9.024], [2.004, 9.717, 9.024], [2.004, 12.493, 9.024], [2.004, 0.0, 6.861], [2.004, 2.776, 6.861], [2.004, 5.552, 6.861], [2.004, 8.329, 6.861], [2.004, 11.105, 6.861], [0.0, 1.388, 7.084], [0.0, 4.164, 7.084], [0.0, 6.941, 7.084], [0.0, 9.717, 7.084], [0.0, 12.493, 7.084]]}}], "notes_on_the_results": {"notes": ["the two cells' spacings differ by over 0.5 Å, so they are bound in unlike ways, and their mean is neither one's", "some of the sheet's atoms lie about a bond's length from the contact's, so mixed states may lie in its gap"]}, "run_times": ["starting structure from the learned potential PET-MAD, 2 runs (66 to 76 atoms): 52 to 62 s each on 16 vCPUs (AMD EPYC).", "r²SCAN+rVV10 relaxation in our DFT code, 2 runs (66 to 76 atoms): 199 to 1,442 s each on 16 vCPUs (AMD EPYC).", "r²SCAN+rVV10 single point in our DFT code (66 atoms): 142 s on 16 vCPUs (AMD EPYC).", "r²SCAN+rVV10 single points on the whole and its two parts in our DFT code, 2 runs (66 to 76 atoms): 353 to 380 s each on 16 vCPUs (AMD EPYC, Intel Xeon).", "r²SCAN+rVV10 single point in our DFT code (76 atoms): 144 s on 60 vCPUs (AMD EPYC)."]}